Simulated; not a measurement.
{"formula": "Sc3TiPt12", "space_group": "P4/mmm", "property": "electric field gradients and quadrupole couplings", "method": {"name": "r²SCAN", "program": "dft", "known_error": "These runs use's own PAW data, which differ from the ground state's."}, "notes": ["The gradients are for atoms at rest. Vzz is the tensor's principal value of largest size. A coupling is the size of eQVzz/h, for the isotope's tabulated quadrupole moment Q (Stone, IAEA, INDC(NDS)-0833, 2021). A site's number counts its element's sites in the structure's order.", "Spin–orbit coupling is left out, which can move the gradients at and beside Pt. In our tests it moved some heavy elements' by next to nothing, and Bi's in Bi₂Se₃ by over half."], "caution": "Some of these results are doubtful; see the notes after them.", "structure": {"cell": {"a": 3.963, "c": 15.852}, "sites": [["Sc", "1a", 0, 0, 0], ["Sc", "2g", 0, 0, 0.2502], ["Ti", "1b", 0, 0, 0.5], ["Pt", "1c", 0.5, 0.5, 0], ["Pt", "1d", 0.5, 0.5, 0.5], ["Pt", "2h", 0.5, 0.5, 0.2529], ["Pt", "4i", 0, 0.5, 0.1261], ["Pt", "4i", 0, 0.5, 0.3798]], "relaxed_in": "r²SCAN", "starting_structure": "a calculated one from the Alexandria database"}, "values": {"sites": {"Sc1": {"Vzz_1e21_V_per_m2": null}, "Sc2": {"Vzz_1e21_V_per_m2": 0.19, "asymmetry": 0.0, "isotope": "45Sc", "quadrupole_coupling_size_MHz": 1.04, "highest_NQR_line_MHz": 0.222}, "Ti": {"Vzz_1e21_V_per_m2": -0.5, "asymmetry": 0.0, "isotope": "49Ti", "quadrupole_coupling_size_MHz": 3.0, "highest_NQR_line_MHz": 0.642}, "Pt1": {"Vzz_1e21_V_per_m2": -6.66, "asymmetry": 0.0, "Vzz_axis": "along c"}, "Pt2": {"Vzz_1e21_V_per_m2": -5.77, "asymmetry": 0.0, "Vzz_axis": "along c"}, "Pt3": {"Vzz_1e21_V_per_m2": -7.48, "asymmetry": 0.0, "Vzz_axis": "along c"}, "Pt4": {"Vzz_1e21_V_per_m2": -7.33, "asymmetry": 0.1, "Vzz_axis": "at right angles to c"}, "Pt5": {"Vzz_1e21_V_per_m2": -6.49, "asymmetry": 0.03, "Vzz_axis": "at right angles to c"}}}, "ground_state": {"method": "r²SCAN", "program": "dft", "energy_above_hull_meV_per_atom": 0, "magnetic_order": "none"}, "notes_on_the_results": {"notes": ["In 10²¹ V/m², Vzz comes out as +0.09 (asymmetry 0.00) at Sc1. That isn't given as a value, since it changes much with the k-points.", "At Pt1, a coarser mesh of k-points changes the gradient by 8%.", "At Pt3, a coarser mesh of k-points changes the gradient by 5%.", "At Pt4, a coarser mesh of k-points changes the gradient by 6%.", "By Löwdin's projections in the DFT code, Pt1's d orbitals hold 8.98 electrons, and dxy + dx²−y² − (dxz + dyz)/2 − dz² is +0.08, with z along the axis of Vzz; Pt3's d orbitals hold 8.99 electrons, and dxy + dx²−y² − (dxz + dyz)/2 − dz² is +0.07, with z along the axis of Vzz; Pt4's d orbitals hold 8.98 electrons, and dxy + dx²−y² − (dxz + dyz)/2 − dz² is +0.07, with z along the axis of Vzz. These counts move charge from anions to cations, so they compare only between sites with like neighbours, and to about 0.03 electron. A positive imbalance makes Vzz more positive, but uneven p orbitals, which aren't counted, often outweigh it.", "The gradient at Pt1, Pt2, Pt3, Pt4 and Pt5 is what is left of large parts that cancel.", "At Sc2 and Ti, a coarser mesh of k-points may change the gradient by up to a quarter, or by 0.04 × 10²¹ V/m² where it is small.", "We haven't compared a gradient at Pt1, Pt2, Pt3, Pt4 and Pt5 with measurement, so the known error doesn't cover it."]}, "run_times": {"this_property": ["r²SCAN single point with electric field gradients (16 atoms, 768 k-points): 2.5 min on 4 vCPUs (Intel Xeon).", "r²SCAN single point with electric field gradients on a coarser k-mesh as a check (16 atoms, 392 k-points): 63 s on 4 vCPUs (Intel Xeon).", "r²SCAN single point (16 atoms, 864 k-points): 21 s on 16 vCPUs (AMD EPYC).", "Together these used 20 vCPU-minutes."]}}